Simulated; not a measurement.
{"formula": "Ba2HgS3", "space_group": "Pnma", "property": "orbital make-up of the electronic states", "method": {"name": "r²SCAN+rVV10, with Löwdin's projections of the states", "program": "our DFT code", "known_error": "In our tests on 61 crystals, our DFT code and VASP agreed within 0.05 eV on a centre and 1 point on a share nine times in ten, but another choice of orbitals often changes a share by 10 to 60% of itself, and typically moves a centre by 0.1 eV, or by 0.3 for an early metal's d and 0.7 for a metal's p."}, "notes": ["Our DFT code projects the states on free atoms' orbitals, made orthogonal by Löwdin's method, and our own script averages over energy, so counts and shares are approximate.", "A shell's centre is the mean energy of the middle 80% of its filled states, over all its element's atoms, and its marks are the means around their 10% and 90% points. Its count includes its share of the bonds, so a formally empty shell has one too.", "Energies are from the valence-band top, and states are counted down to −17 eV. A shell may have gaps between its marks, so its centre is a mean and needn't be a level. Weight in a distant band can pull a mark far out, and the centre too.", "The shares of the highest filled and the lowest empty state are means over any states that are degenerate with them. Those within 0.3 eV can differ, since a flatter band nearby can outweigh that state.", "The empty d shell of Ba is projected on for the shares, and not for the counts.", "The d shell of Ba is wide enough to take in part of the neighbours' states, so its weight in the filled states can be too high.", "These states are calculated without spin–orbit coupling, which would split Ba 5p and Hg 5d.", "The remaining notes are on the crystal's structure and ground state.", "The gap in r²SCAN+rVV10 is typically 20 to 30% too narrow, by our tests."], "caution": "Some of these results are doubtful; see the notes after them.", "values": {"filled_shells": {"Ba 5p": {"electrons_per_atom": 6.0, "centre_eV": -11.96, "lower_mark_eV": -12.8, "upper_mark_eV": -10.8}, "Hg 5d": {"electrons_per_atom": 9.9, "centre_eV": -6.32, "lower_mark_eV": -6.7, "upper_mark_eV": -5.2}, "S 3p": {"electrons_per_atom": 5.3, "centre_eV": -1.42, "lower_mark_eV": -4.0, "upper_mark_eV": -0.5}}, "shares_within_0.3_eV_of_the_valence_band_top_percent": {"S 3p": 88, "Hg 5d": 5, "Ba 5d": 4, "the rest": 3}, "shares_within_0.3_eV_of_the_conduction_band_bottom_percent": {"S 3p": 28, "Ba 5d": 6, "Hg 5d": 1, "the rest": 66}, "shares_of_the_highest_filled_state_percent": {"S 3p": 90, "Hg 5d": 5, "Ba 5d": 3, "the rest": 3}, "shares_of_the_lowest_empty_state_percent": {"S 3p": 23, "Ba 5d": 3, "Hg 5d": 1, "the rest": 73}}, "structure": {"cell": {"a": 8.92, "b": 4.35, "c": 17.266}, "sites": [["Ba", "4c", 0.076, 0.25, 0.2149], ["Ba", "4c", 0.2411, 0.25, 0.9602], ["Hg", "4c", 0.1242, 0.25, 0.6329], ["S", "4c", 0.015, 0.25, 0.404], ["S", "4c", 0.189, 0.25, 0.7778], ["S", "4c", 0.3845, 0.25, 0.5717]], "relaxed_in": "r²SCAN+rVV10", "starting_structure": "a calculated one from the Materials Project"}, "ground_state": {"method": "r²SCAN+rVV10", "program": "our DFT code", "energy_above_hull_meV_per_atom": 0, "magnetic_order": "none"}, "notes_on_the_results": {"notes": ["The highest energy at which Ba 5p holds most of the states is −11.24 eV, with no empty range between that and the next filled states.", "The rest of the states lies in shells that aren't named, such as most elements' outer s, or in no orbital, as between the atoms. At the conduction-band bottom it is so large that the named shells are a poor description. Most metals' empty p shells aren't projected on, so their neighbours' counts and shares take in part of that weight."]}, "run_times": {"this_property": ["Our DFT code, r²SCAN+rVV10 single point with density of states, 2 runs (24 atoms, 54 k-points, 364-point k-mesh for the density of states): 71 to 76 s each on 16 vCPUs (AMD EPYC).", "Of these, the runs added for the analysis of the shells (methods run: r²SCAN+rVV10) used 20 vCPU-minutes.", "Of these, the runs added for the analysis of the band edges (methods run: r²SCAN+rVV10) used 19 vCPU-minutes.", "A calculation may also rest on runs that weren't added for it."]}}